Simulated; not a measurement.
{"formula": "TlSrFe2Br8", "space_group": "P1", "property": "relaxed structure and formation energy", "method": {"name": "r²SCAN+U+rVV10 (U = 2.5 eV on Fe)", "program": "our DFT code", "known_error": "On oxides and halides with a U in our tests, it missed measured formation enthalpies by 0.03 eV per atom and volumes by 2% on average. Its competing phases and elements may have used any of our builds. Put on one zero, their energies agreed within 0.13 meV per atom in nine of ten, but about one magnetic run in fifty ended in another state."}, "notes": ["A learned potential took the relaxation's first steps, and DFT finished it. No distortion of lower symmetry was looked for, except any that an order of spins or orbitals brings, so the crystal may be unstable against one.", "The values with spin–orbit coupling rest on a further run, with no atom moved and the spins started along c. All the others leave it out. In our tests on six compounds, our DFT code and VASP differed by 0.01 eV per atom on average in the coupling's effect on the formation energy.", "The hull is built from a list of measured and predicted phases of these elements, in the same method. Most of those were relaxed by a learned potential and then loosely by DFT, which in a few left the potential's cell as it was.", "The energies of the metals with a U, and of O₂, F₂ and Cl₂, each have a shift that is fitted to measured formation enthalpies.", "A label such as Fe1 counts that element's sites, in the structure's order.", "Our list of phases has no other structure of this formula, so none was compared.", "Its gap is called direct or indirect in the zone of the magnetic cell, which is twice as large as the crystal's primitive cell and folds its bands.", "In our tests on five chlorides and bromides, the gap in r²SCAN with a U was up to 1.5 eV too narrow.", "r²SCAN+U+rVV10 can choose the wrong magnetic order, or give one to a crystal that really has none.", "With a U, an order of the d orbitals can distort a crystal far more than it really does."], "caution": "Some of these results are doubtful; see the notes after them.", "structure": {"cell": {"a": 6.628, "b": 6.787, "c": 10.048, "alpha": 89.99, "beta": 89.09, "gamma": 63.16}, "sites": [["Tl", "1a", 0, 0, 0], ["Sr", "1a", 0.8641, 0.1121, 0.4337], ["Fe", "1a", 0.1588, 0.4681, 0.7086], ["Fe", "1a", 0.5956, 0.7378, 0.1709], ["Br", "1a", 0.1703, 0.8035, 0.6543], ["Br", "1a", 0.1738, 0.4388, 0.9384], ["Br", "1a", 0.2658, 0.0622, 0.2714], ["Br", "1a", 0.4652, 0.152, 0.6158], ["Br", "1a", 0.5472, 0.8297, 0.939], ["Br", "1a", 0.5907, 0.3813, 0.2083], ["Br", "1a", 0.8168, 0.4847, 0.629], ["Br", "1a", 0.9416, 0.7084, 0.276]], "relaxed_in": "r²SCAN+U+rVV10 (U = 2.5 eV on Fe)", "before_relaxation": {"source": "a calculated one from the Alexandria database", "space_group": "P-3", "cell": {"a": 6.955, "c": 10.35}, "sites": [["Tl", "1a", 0, 0, 0], ["Sr", "1b", 0, 0, 0.5], ["Fe", "2d", "1/3", "2/3", 0.2373], ["Br", "2d", "1/3", "2/3", 0.0103], ["Br", "6g", 0.0017, 0.3384, 0.3086]]}}, "values": {"formation_energy_eV_per_atom": -1.122, "energy_above_hull_meV_per_atom": 84, "band_gap_eV": 0.98, "gap_is_direct": true, "least_direct_gap_eV": 0.98, "density_g_per_cm3": 4.3, "volume_Å3_per_atom": 33.6, "magnetic_order": "antiferromagnetic", "kind_of_order_is_decided_in_this_method": null, "net_moment_μB_per_formula_unit": 0.0, "formation_energy_with_spin_orbit_eV_per_atom": -1.104, "band_gap_with_spin_orbit_eV": 0.96, "dimensions_of_bonding": 3, "is_polar": true, "nearest_neighbours_Å": {"Fe–Br": 2.32, "Sr–Br": 2.98, "Tl–Br": 3.32}, "neighbours": {"Tl": "8 Br at 3.32 to 3.73 Å", "Sr": "6 Br at 2.98 to 3.12 Å [SrBr₆ octahedron, angles 78 to 101°]", "Fe1": "4 Br (1 at 2.32, 2 at 2.37 and 1 at 2.38 Å) [FeBr₄ tetrahedron, angles 107 to 113°]", "Fe2": "4 Br at 2.40 to 2.50 Å [FeBr₄ tetrahedron, angles 101 to 118°]", "Br1, Br3, Br6 and Br8": "1 Fe at 2.38 to 2.50 Å, 1 Sr at 2.98 to 3.12 Å and 1 Tl at 3.40 to 3.69 Å", "Br2": "1 Fe at 2.32 Å and 2 Tl at 3.50 and 3.70 Å", "Br4 and Br7": "1 Fe at 2.37 Å and 1 Sr at 3.10 Å", "Br5": "1 Fe at 2.40 Å and 2 Tl at 3.32 and 3.73 Å"}, "shortest_distances_of_other_pairs_Å": {"Tl–Fe": 3.95}, "lowest_mixture_of_other_formulas": [{"formula": "FeBr2", "space_group": "P-3m1", "share_of_atoms": 0.5, "formation_energy_eV_per_atom": -0.838, "structure_is_from": "the Materials Project"}, {"formula": "TlSr2Br5", "space_group": "P2_1/c", "share_of_atoms": 0.333, "formation_energy_eV_per_atom": -2.073, "structure_is_from": "the Materials Project"}, {"formula": "TlBr3", "space_group": "C2/m", "share_of_atoms": 0.167, "formation_energy_eV_per_atom": -0.577, "structure_is_by_analogy": true}], "energy_above_that_mixture_meV_per_atom": 84}, "notes_on_the_results": {"notes": ["The crystal's relaxation moved far from the starting structure.", "The crystal's relaxation began in space group P-3 with 12 atoms in the primitive cell, and didn't keep that symmetry.", "Through its 8 Br, Tl shares a face with 1 Sr, edges with 3 Fe, and corners with 4 Tl, 1 Sr and 2 Fe. Through its 6 Br, Sr shares a face with 1 Tl, and corners with 1 Tl and 6 Fe. Through its 4 Br, Fe1 shares an edge with 1 Tl, and corners with 1 Tl and 3 Sr. Through its 4 Br, Fe2 shares edges with 2 Tl, and corners with 1 Tl and 3 Sr.", "The formation energy is relative to hcp Tl, fcc Sr (ferromagnetic in r²SCAN+rVV10, unlike the real metal; the moments lower that metal by about 8 meV per Sr atom), Fe's fitted energy and solid Br₂.", "Occupations of the d shells' natural orbitals, out of 1 for each spin, with U = 2.5 eV on Fe: Fe2, majority 1.00 × 5 and minority 0.99, 0.12, 0.10, 0.06, 0.05; Fe1, majority 1.00 × 5 and minority 0.27 × 2, 0.25, 0.13, 0.12.", "The electrons with a U may settle in several states, and this is the lowest that a search found in this cell. The orbitals with a U have less symmetry than the starting structure, and the atoms were free to follow."]}, "run_times": {"relaxation_and_ground_state": ["The learned potential PET-OMat, first guess at the structure, which DFT may not use (12 atoms): 17 s on 4 vCPUs (Intel Xeon).", "Our DFT code, r²SCAN+U+rVV10 single point, 3 runs (12 atoms, 24 k-points, spin-polarised): 1.9 to 19 min each on 4 vCPUs (Intel Xeon), summing to 38 min.", "Our DFT code, r²SCAN+U+rVV10 single point, 2 runs (12 atoms, spin-polarised, light settings): 35 s (32 k-points) and 64 s (48 k-points) on 16 vCPUs (Intel Xeon).", "Our DFT code, r²SCAN+U+rVV10 search for the lowest filling of the orbitals, 5 runs (12 atoms, spin-polarised, light settings): from 90 s (8 k-points) to 8.8 min (9 k-points) on 4 vCPUs (Intel Xeon), summing to 20 min.", "Our DFT code, r²SCAN+U+rVV10 search for the lowest filling of the orbitals (24 atoms, 4 k-points, spin-polarised, light settings): 40 s on 16 vCPUs (Intel Xeon).", "Our DFT code, r²SCAN+U+rVV10 single point, 5 runs (12 atoms): from 21 s (24 k-points, spin-polarised) to 43 s (18 k-points, spin-polarised, light settings) on 4 vCPUs (Intel Xeon), summing to 2.4 min.", "Our DFT code, r²SCAN+U+rVV10 single point, 51 runs (spin-polarised): from 8 s (12 atoms, 32 k-points, light settings) to 84 s (48 atoms, 8 k-points, light settings) on 16 vCPUs, summing to 18 min.", "Our DFT code, r²SCAN+U+rVV10 relaxation, 11 runs (spin-polarised): from 27 s (12 atoms, 108 k-points, 2 steps) to 14 min (12 atoms, 108 k-points, 16 steps) on 16 vCPUs (Intel Xeon), summing to 28 min.", "Our DFT code, r²SCAN+U+rVV10 single point, 40 runs (spin-polarised): from 10 s (12 atoms, 32 k-points, light settings) to 97 s (24 atoms, 60 k-points) on 16 vCPUs (Intel Xeon), summing to 16 min.", "Our DFT code, r²SCAN+U+rVV10 single point, 2 runs (12 atoms, 32 k-points): 31 s (light settings) and 3.4 min (spin-polarised) on 4 vCPUs (Intel Xeon).", "Our DFT code, r²SCAN+U+rVV10 relaxation, 8 runs (spin-polarised): from 34 s (24 atoms, 24 k-points, 2 steps) to 2.6 min (12 atoms, 48 k-points, 7 steps) on 16 vCPUs (Intel Xeon), summing to 12 min.", "Our DFT code, r²SCAN+U+rVV10 single point with band energies, 3 runs (24 atoms, spin-polarised): from 25 s (18 k-points, bands at 12 k-points) to 3.2 min (60 k-points, bands at 108 k-points) on 16 vCPUs (Intel Xeon), summing to 5.4 min.", "Our DFT code, r²SCAN+U+rVV10+SOC single point with band energies (24 atoms, 18 k-points, bands at 12 k-points): 15 min on 16 vCPUs (Intel Xeon).", "Together these used 30 vCPU-hours."]}}